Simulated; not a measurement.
{"material": "amorphous SiO₂/largely crystalline HfO₂ with an oxide layer of 75% Ge and 25% Ca", "family": "dipole layers between amorphous silica and largely crystalline hafnia", "design": {"dopant": "Ge", "codopant": "Ca", "share": 25}, "added_cations_1e14_per_cm2": {"Ca": 1.81, "Ge": 5.44}, "method": "Learned potentials made this structure. NEP89 quenched the two films, and PET-MAD relaxed them, and then, with every mass set to 25 u, melted the middle of the stack at 5000 K, held it at 3200 K for 4.5 ps, cooled it to 1400 K in 9 ps and then to 100 K, and relaxed it. r²SCAN at 500 eV (PAW, Γ point, dipole correction) then relaxed it for up to 12 steps, towards 0.12 eV/Å. Atoms tagged 0 stayed where the potentials put them, and those tagged 2 moved as one body. The undoped stacks' and crystalline oxides' values were calculated beforehand in the DFT code, with the same PAW files. A threshold shift is the vacuum step of a blank, which is the same stack with a layer of HfO₂, less this stack's.", "check_against_measurements": "This method missed its check: for six elements, differences between mean shifts were 0.32 V off, where 0.25 was allowed and predicting no change gives 0.44. That supports a large change's direction, and not its size. The other quantities are unchecked. No measured shift was compared for Ca. No measured shift was compared for Ge.", "limits": "There is no silicon channel, gate metal or fixed charge, and the layer was put at the interface by hand. The potentials have no explicit long-range electrostatics. PET-MAD's energies favour large dipoles more than r²SCAN's do, so it probably exaggerates differences between layers. The slab's free faces can set its gap. The melt's height is fixed by an assumed volume for each oxide, which the added thickness mostly repeats.", "note": "This is one small glass. Its step scatters from glass to glass by 0.6 to 1.2 V, depending on the layer, so only the mean of many is a prediction. A state's shares are as the DFT code divides it among the atoms, and another division would give other shares.", "zero_of_the_shifts": "The blank only adds HfO₂ to HfO₂, which should shift nothing, yet its vacuum step lies 0.26 ± 0.05 V from that of the stack with no layer, for an unknown cause. So the zero of these shifts is unsure by about that much, and those from the blank were mostly more negative than the measured ones. This layer's mean shift is negative from the blank and positive from the stack with no layer, so the calculation doesn't show which way it moves a threshold.", "threshold_shift_of_all_cells_V": {"mean": -0.26, "standard_error": 0.087, "cells": 128, "mean_from_the_stack_with_no_layer": 0.005}, "r2SCAN": {"vacuum_step_hafnia_less_silica_eV": -0.619, "slab_gap_eV": 4.043, "highest_filled_state_shares": {"O": 0.95, "Si": 0.01, "Hf": 0.03, "Ge": 0.01, "Ca": 0.0}, "lowest_empty_state_shares": {"O": 0.6, "Si": 0.04, "Hf": 0.14, "Ge": 0.21, "Ca": 0.01}, "threshold_shift_V": -1.21, "largest_force_left_eV_per_angstrom": 0.059, "dopants": {"Ca": {"effective_coordination_number": 5.5, "oxygen_bond_angstrom": 2.425, "share_of_its_oxygens_on_Si": 0.25, "share_of_its_oxygens_on_Hf": 0.67}, "Ge": {"effective_coordination_number": 4.12, "oxygen_bond_angstrom": 1.77, "share_of_its_oxygens_on_Si": 0.32, "share_of_its_oxygens_on_Hf": 0.64}}, "Si_O_Si_bridges": 43, "oxygens_on_one_Si": 10, "O_O_bonds": 0}, "structure_from_the_learned_potentials": {"cell_angstrom": [10.5, 10.5, 29.0], "elements": "O O Si O O Si O O O O Si Si O Si O O Si Si Si O Si O O O Si Si O O O O Si Si O O O O Si O O O O O Si O Si Si O Si O O O O Si O O O O O O O O Si O Si Si Si O O Si O O O O O Hf O O O O O O Hf Hf Hf Hf O Hf Hf O O O O O O O Hf O Hf O O O O O O Hf O Hf Hf O O Hf O Hf O O O O O Hf Hf Hf O O Hf O O O Hf O O O Hf Hf O O Hf O O O O Hf Hf O O O Ge O Ca O O Ge O O Ge Ge Ge O O Ca O O O O Ge O O", "tags": "1001110011011110011100101001010001101000000101000011000101100111111101012112212121111221111122222121122112221122212211111111222211122122121122221111111111111111111111", "positions_angstrom": [[1.151, 5.743, 11.751], [4.109, 6.675, 7.538], [1.584, 4.051, 8.062], [5.59, 8.371, 11.616], [7.17, 5.699, 11.336], [1.641, 4.317, 11.153], [2.352, 7.379, 5.785], [8.678, 5.124, 7.679], [6.612, 0.103, 12.427], [8.827, 3.523, 9.777], [1.629, 8.667, 6.506], [8.262, 5.622, 12.55], [7.335, 8.615, 14.81], [1.961, 8.693, 9.712], [4.552, 2.086, 12.878], [1.655, 8.47, 8.132], [7.398, 9.168, 8.595], [4.21, 7.538, 11.515], [6.205, 9.753, 11.092], [0.954, 0.598, 18.006], [3.836, 0.393, 6.363], [2.869, 3.189, 7.594], [3.444, 7.796, 12.92], [0.127, 3.354, 7.897], [2.351, 7.773, 14.11], [7.943, 5.652, 6.315], [7.91, 9.407, 5.495], [0.735, 8.173, 10.685], [6.96, 10.434, 7.674], [3.282, 7.924, 10.247], [5.672, 6.67, 7.958], [6.789, 10.482, 6.054], [5.194, 10.15, 5.813], [2.355, 10.266, 9.877], [0.873, 7.797, 13.371], [5.534, 3.272, 6.72], [0.393, 7.154, 11.919], [0.074, 8.82, 6.018], [6.182, 8.06, 8.654], [6.534, 6.389, 6.627], [7.602, 4.289, 5.442], [2.514, 9.981, 6.111], [3.943, 3.288, 6.364], [5.056, 10.462, 10.228], [9.007, 8.393, 6.22], [1.836, 2.352, 15.349], [3.984, 0.674, 7.969], [2.973, 6.073, 6.532], [8.116, 2.613, 7.345], [3.692, 1.853, 5.61], [0.545, 3.13, 11.289], [1.862, 4.498, 9.583], [9.042, 3.619, 8.193], [3.614, 4.779, 5.71], [7.008, 1.477, 5.409], [4.612, 6.02, 11.223], [8.846, 6.849, 5.668], [2.992, 3.915, 11.91], [8.976, 4.169, 12.337], [8.65, 8.45, 7.819], [5.913, 5.393, 8.926], [3.725, 0.598, 9.563], [8.876, 1.634, 11.516], [9.436, 3.121, 11.22], [4.18, 2.892, 11.53], [5.843, 5.191, 10.573], [9.32, 6.873, 12.188], [5.506, 3.647, 10.94], [7.038, 2.917, 6.179], [7.54, 9.604, 10.151], [1.665, 5.462, 7.283], [3.569, 2.011, 10.309], [0.366, 6.001, 23.584], [7.252, 2.085, 13.985], [2.559, 4.284, 19.362], [8.006, 7.742, 21.576], [5.286, 0.747, 21.771], [4.074, 4.266, 17.918], [8.05, 2.49, 23.53], [3.899, 9.701, 19.976], [0.361, 2.501, 23.59], [5.341, 2.671, 18.087], [10.456, 6.106, 18.148], [10.351, 9.438, 18.234], [5.128, 5.997, 18.061], [0.359, 9.504, 23.591], [6.758, 4.242, 23.157], [7.804, 7.802, 19.456], [5.834, 0.654, 18.326], [3.246, 1.376, 15.309], [9.126, 9.397, 19.937], [9.121, 2.516, 19.903], [8.006, 4.24, 21.572], [8.05, 9.487, 23.536], [5.285, 4.247, 21.767], [1.508, 7.752, 23.162], [0.036, 0.749, 21.774], [2.392, 0.749, 19.448], [2.756, 7.758, 21.575], [6.668, 2.63, 19.611], [4.176, 7.888, 18.307], [8.006, 0.739, 21.578], [5.285, 7.75, 21.769], [8.908, 0.636, 18.141], [5.423, 1.362, 14.474], [0.034, 7.752, 21.775], [4.17, 2.497, 22.057], [6.757, 7.742, 23.16], [5.013, 9.889, 15.398], [6.613, 6.16, 19.392], [1.506, 0.752, 23.165], [8.055, 5.986, 23.531], [9.421, 2.496, 22.059], [3.467, 10.388, 17.679], [5.609, 2.495, 23.584], [2.802, 9.503, 23.535], [3.876, 5.937, 19.869], [1.326, 2.642, 19.472], [7.919, 4.3, 19.405], [2.466, 7.732, 19.489], [10.236, 2.275, 18.068], [1.345, 2.718, 16.808], [1.31, 5.964, 19.735], [7.57, 0.744, 19.561], [2.757, 4.25, 21.571], [2.807, 6.002, 23.526], [2.804, 2.505, 23.533], [9.423, 5.996, 22.058], [9.403, 4.249, 17.976], [1.369, 9.468, 19.808], [6.529, 9.384, 19.922], [9.419, 9.499, 22.062], [6.755, 0.742, 23.162], [3.872, 2.39, 19.688], [5.613, 5.995, 23.581], [4.174, 5.998, 22.053], [9.066, 7.665, 17.855], [0.035, 4.246, 21.773], [6.491, 8.684, 17.624], [1.13, 7.827, 17.924], [1.511, 4.249, 23.16], [4.169, 9.499, 22.06], [5.608, 9.495, 23.588], [2.756, 0.756, 21.578], [0.857, 1.362, 14.527], [6.13, 8.304, 15.909], [10.433, 5.859, 15.922], [9.302, 7.687, 14.905], [2.059, 3.849, 14.712], [9.124, 6.037, 19.892], [3.337, 10.199, 15.969], [5.642, 2.441, 16.05], [9.138, 0.008, 13.816], [5.147, 9.487, 18.672], [1.566, 5.209, 15.756], [9.906, 0.662, 15.279], [7.901, 5.689, 14.092], [6.645, 4.304, 17.709], [7.787, 3.861, 15.589], [5.411, 6.738, 16.172], [9.271, 2.094, 16.083], [2.544, 6.479, 15.029], [1.787, 5.172, 17.513], [8.069, 0.992, 12.891], [2.371, 9.105, 15.054], [10.127, 9.658, 16.126]]}, "structure_after_r2SCAN": {"cell_angstrom": [10.5, 10.5, 29.0], "elements": "O O Si O O Si O O O O Si Si O Si O O Si Si Si O Si O O O Si Si O O O O Si Si O O O O Si O O O O O Si O Si Si O Si O O O O Si O O O O O O O O Si O Si Si Si O O Si O O O O O Hf O O O O O O Hf Hf Hf Hf O Hf Hf O O O O O O O Hf O Hf O O O O O O Hf O Hf Hf O O Hf O Hf O O O O O Hf Hf Hf O O Hf O O O Hf O O O Hf Hf O O Hf O O O O Hf Hf O O O Ge O Ca O O Ge O O Ge Ge Ge O O Ca O O O O Ge O O", "tags": "1001110011011110011100101001010001101000000101000011000101100111111101012112212121111221111122222121122112221122212211111111222211122122121122221111111111111111111111", "positions_angstrom": [[1.165, 5.717, 11.743], [4.109, 6.675, 7.538], [1.584, 4.051, 8.062], [5.594, 8.314, 11.566], [7.153, 5.669, 11.302], [1.642, 4.293, 11.143], [2.352, 7.379, 5.785], [8.678, 5.124, 7.679], [6.596, 0.065, 12.384], [8.825, 3.597, 9.77], [1.629, 8.667, 6.506], [8.25, 5.608, 12.497], [7.341, 8.659, 14.6], [1.972, 8.672, 9.701], [4.564, 2.0, 12.742], [1.655, 8.47, 8.132], [7.398, 9.168, 8.595], [4.204, 7.501, 11.461], [6.184, 9.71, 11.063], [0.918, 0.567, 17.736], [3.836, 0.393, 6.363], [2.869, 3.189, 7.594], [3.407, 7.809, 12.827], [0.127, 3.354, 7.897], [2.318, 7.737, 14.014], [7.943, 5.652, 6.315], [7.91, 9.407, 5.495], [0.742, 8.135, 10.64], [6.96, 10.434, 7.674], [3.302, 7.889, 10.176], [5.672, 6.67, 7.958], [6.789, 10.482, 6.054], [5.194, 10.15, 5.813], [2.348, 10.243, 9.885], [0.831, 7.775, 13.304], [5.534, 3.272, 6.72], [0.381, 7.118, 11.863], [0.074, 8.82, 6.018], [6.182, 8.06, 8.654], [6.534, 6.389, 6.627], [7.602, 4.289, 5.442], [2.514, 9.981, 6.111], [3.943, 3.288, 6.364], [5.033, 10.434, 10.221], [9.007, 8.393, 6.22], [1.865, 2.304, 15.1], [3.984, 0.674, 7.969], [2.973, 6.073, 6.532], [8.116, 2.613, 7.345], [3.692, 1.853, 5.61], [0.53, 3.121, 11.275], [1.86, 4.496, 9.575], [9.042, 3.619, 8.193], [3.614, 4.779, 5.71], [7.008, 1.477, 5.409], [4.589, 5.975, 11.206], [8.846, 6.849, 5.668], [3.003, 3.884, 11.867], [8.944, 4.132, 12.341], [8.65, 8.45, 7.819], [5.913, 5.393, 8.926], [3.709, 0.574, 9.553], [8.839, 1.631, 11.367], [9.423, 3.123, 11.192], [4.176, 2.863, 11.452], [5.827, 5.163, 10.554], [9.308, 6.825, 12.069], [5.503, 3.613, 10.874], [7.038, 2.917, 6.179], [7.539, 9.593, 10.147], [1.665, 5.462, 7.283], [3.541, 2.01, 10.232], [0.315, 5.972, 23.299], [7.301, 2.051, 13.839], [2.523, 4.247, 19.093], [7.955, 7.713, 21.29], [5.234, 0.717, 21.485], [4.037, 4.223, 17.639], [7.999, 2.461, 23.244], [3.858, 9.655, 19.706], [0.309, 2.472, 23.304], [5.303, 2.635, 17.838], [10.422, 6.059, 17.89], [10.336, 9.397, 17.975], [5.102, 5.946, 17.784], [0.308, 9.474, 23.305], [6.707, 4.212, 22.872], [7.761, 7.775, 19.164], [5.807, 0.609, 18.066], [3.286, 1.361, 15.093], [9.083, 9.359, 19.644], [9.084, 2.485, 19.616], [7.955, 4.21, 21.286], [7.999, 9.458, 23.25], [5.234, 4.217, 21.482], [1.457, 7.723, 22.876], [-0.016, 0.72, 21.488], [2.354, 0.72, 19.181], [2.705, 7.728, 21.289], [6.638, 2.596, 19.34], [4.152, 7.868, 18.014], [7.955, 0.709, 21.292], [5.234, 7.72, 21.484], [8.876, 0.602, 17.859], [5.486, 1.275, 14.297], [-0.018, 7.722, 21.489], [4.119, 2.468, 21.771], [6.705, 7.713, 22.875], [5.001, 9.833, 15.192], [6.577, 6.133, 19.12], [1.455, 0.722, 22.879], [8.004, 5.957, 23.245], [9.37, 2.467, 21.773], [3.438, 10.407, 17.455], [5.558, 2.466, 23.299], [2.75, 9.474, 23.249], [3.84, 5.915, 19.571], [1.288, 2.614, 19.201], [7.877, 4.27, 19.126], [2.439, 7.692, 19.204], [10.212, 2.239, 17.798], [1.365, 2.676, 16.554], [1.27, 5.932, 19.477], [7.544, 0.706, 19.28], [2.706, 4.22, 21.286], [2.755, 5.972, 23.24], [2.753, 2.475, 23.248], [9.372, 5.966, 21.773], [9.337, 4.203, 17.668], [1.336, 9.428, 19.518], [6.491, 9.346, 19.682], [9.368, 9.469, 21.776], [6.704, 0.712, 22.876], [3.832, 2.357, 19.423], [5.562, 5.966, 23.296], [4.122, 5.969, 21.767], [9.036, 7.614, 17.547], [-0.016, 4.217, 21.488], [6.49, 8.635, 17.389], [1.1, 7.773, 17.65], [1.46, 4.22, 22.874], [4.118, 9.47, 21.774], [5.557, 9.465, 23.302], [2.705, 0.726, 21.292], [0.931, 1.272, 14.275], [6.128, 8.268, 15.672], [10.411, 5.761, 15.668], [9.272, 7.652, 14.815], [2.038, 3.799, 14.448], [9.086, 6.003, 19.6], [3.336, 10.197, 15.759], [5.682, 2.38, 15.841], [9.215, -0.06, 13.561], [5.127, 9.447, 18.43], [1.543, 5.122, 15.527], [9.978, 0.592, 15.026], [7.888, 5.731, 14.029], [6.593, 4.285, 17.456], [7.864, 3.838, 15.421], [5.422, 6.698, 15.902], [9.339, 2.029, 15.803], [2.543, 6.414, 14.873], [1.75, 5.115, 17.278], [8.09, 0.946, 12.752], [2.342, 9.064, 14.944], [10.147, 9.596, 15.881]]}, "run_times": ["melt and quench of 2 cells with the learned potential PET-MAD, 64 runs (166 atoms): 2,285 to 4,811 s each on 4 vCPUs (AMD EPYC, Intel Xeon).", "r²SCAN relaxation, 128 runs (166 atoms): 95 to 694 s each on 16 vCPUs (AMD EPYC, Intel Xeon).", "HSE06 single point, 4 runs (166 atoms): 393 to 558 s each on 16 vCPUs (AMD EPYC)."]}